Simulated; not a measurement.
{"material": "amorphous AlN", "defect": "interstitial H", "method": "These results are calculated by density functional theory, in the hybrid HSE06 unless a key names another functional. The film is modelled by 6 periodic cells, with no surface, which were chosen from 12 for a low energy and a wide gap. First the learned potential PET-MAD-S 1.6 quenched them from the melt at about 100 K/ps, with springs to keep hot anions from pairing. r²SCAN then aged each by keeping whichever of over 100 local disturbances lowered it, and r²SCAN+rVV10 relaxed it to zero stress. Plain r²SCAN then relaxed its atoms once more. Each site is a random hollow of a cell. The film only relaxes about the defect, and isn't melted or annealed with it, so an impurity that was there during growth may be bonded otherwise. The search can move the defect by a bond or more, and to another place at each charge. Our plane-wave PAW DFT code relaxed each charge at fixed volume and spin, first in r²SCAN (500 eV) from distorted starts and from the neighbouring charges' structures, and then in HSE06 (450 eV) from the best of those, at the k-point (¼, ¼, ¼), with Γ too for the band edges. Spin–orbit coupling and zero-point motion are left out. Charged cells have Kumagai and Oba's correction, and vertical levels that of Gake et al., both in our own code, with the film's dielectric constants from perturbation theory in r²SCAN, at Γ in one to three of its cells.", "known_error": "In our tests, mostly on vacancies, H and main-group guests in oxides and nitrides, a site's thermodynamic level in HSE06 moved by 0.05 eV in VASP at the same structures (root mean square), by 0.2 in a cell four times as large, and by 0.2 with 60% more starts, which moved a mean of six sites by 0.1. Most hardly moved, and a few by 1 eV or more. Those starts moved HSE06's vertical levels by 0.4 eV, and formation energies in both HSE06 and r²SCAN by 0.2, apart from two sites in Si₃N₄. Where we compared them, HSE06's gaps of such cells lay from about 1.5 eV under measured ones (SiO₂ and AlN) to about 1 over (Nb₂O₅), so whether a level near an edge is in a real film's gap isn't settled.", "check_against_measurements": "We found no measured level of an identified defect in an amorphous nitride. In HSE06, eleven vertical levels in amorphous oxides were 0.9 eV from measured absorption, photoemission and detrapping energies (root mean square), which misses our bar of 0.6, though an absorption also has the attraction that these leave out. The error in a change was 1.2 eV, against 2.1 for predicting none. HSE06's thermodynamic levels in two silicate glasses failed against redox potentials in melts: under 80% of pairs were in order, and changes were worse than predicting none. A melt compensates each charge and these cells don't, and the errors follow the defect's charge, by about 1 eV for each unit.", "definitions": "A level is the Fermi level at which two relaxed charges are equal in energy, whatever barrier lies between them. A vertical level keeps the atoms of its first charge, and has no attraction between electron and hole. Each method's edges are its own highest filled and lowest empty levels of the same cell with nothing added. They can be tail states, and they and the film's own traps can lie on the miscoordinated atoms that a fast quench leaves. U is the level at which a charge gains an electron less that at which it loses one. It is given only at sites where every carrier is on or beside the defect, so its mean needn't be the difference of the mean levels. A carrier counts as spread if under about half of it lies in a sphere of 15 atoms' volume. So small a cell can't hold a shallow, hydrogen-like state. A state with no unpaired electron is spin-restricted. Each method has its own state of each charge, which is the lowest that it found, except that one with a spread carrier has to be 0.7 eV lower to count, and one with a carrier trapped elsewhere 0.5 eV. Charges that weren't tried can be lower, as the film itself can trap further carriers. A bond is any contact within 0.45 Å of the covalent radii's sum that no third atom bridges at over 80°. Formation energies have the Fermi level at the method's own valence edge, and exchange atoms with H₂ molecules. They leave out what the glass itself gained, where undoing the defect shows a gain. An atom's spin or share is that in its Voronoi cell.", "charges_tried": ["+1", "0", "−1"], "site": "3 of 6", "place_angstrom": [0.75, 3.88, 6.63], "the_host_cells_atoms_by_number_of_bonds_in_r2scan": {"Al": {"4": 52, "5": 2}, "N": {"3": 3, "4": 48, "5": 3}}, "structure_before_relaxing_made_from_the_r2scan_host": {"lattice_angstrom": [[10.705, 0.008, -0.05], [0.007, 10.596, -0.036], [-0.052, -0.034, 10.426]], "positions_angstrom": {"Al1": [0.18, 5.6, 6.19], "Al2": [9.74, 8.95, 0.03], "Al3": [0.81, 7.41, 4.49], "Al4": [8.64, 6.79, 5.51], "Al5": [7.85, 10.58, 8.71], "Al6": [9.98, 5.23, 3.28], "Al7": [3.62, 3.82, 0.92], "Al8": [7.0, 4.4, 2.62], "Al9": [1.84, 9.58, 0.05], "Al10": [10.07, 8.92, 7.12], "Al11": [5.59, 8.86, 8.34], "Al12": [6.46, 2.64, 7.84], "Al13": [5.96, 7.33, 3.9], "Al14": [3.19, 8.7, 2.7], "Al15": [0.47, 6.68, 9.17], "Al16": [4.3, 9.15, 5.43], "Al17": [2.91, 1.41, 4.51], "Al18": [7.41, 5.04, 7.98], "Al19": [2.12, 4.31, 3.84], "Al20": [-0.01, 2.29, 3.28], "Al21": [10.33, 1.39, 9.77], "Al22": [5.8, 7.03, 6.64], "Al23": [6.03, 1.78, 0.34], "Al24": [1.86, 9.56, 5.66], "Al25": [9.73, 3.55, 8.34], "Al26": [4.44, 5.4, 8.62], "Al27": [6.27, 4.8, 10.29], "Al28": [8.94, 8.24, 2.96], "Al29": [2.64, 1.92, 9.81], "Al30": [7.32, 9.58, 5.58], "Al31": [3.19, 8.3, 8.06], "Al32": [1.85, 4.06, 8.41], "Al33": [8.57, 0.94, 3.85], "Al34": [0.53, 4.23, 0.77], "Al35": [9.81, 0.95, 6.47], "Al36": [3.13, 6.24, 6.01], "Al37": [1.28, 0.94, 7.89], "Al38": [5.68, 10.45, 3.06], "Al39": [5.76, 1.91, 4.73], "Al40": [8.4, 3.54, 5.39], "Al41": [3.64, 7.24, 0.07], "Al42": [3.62, 3.23, 6.63], "Al43": [4.62, 9.96, 0.2], "Al44": [8.93, 6.2, 0.75], "Al45": [4.25, 5.97, 2.02], "Al46": [0.58, 10.03, 2.76], "Al47": [4.13, 0.78, 7.37], "Al48": [8.62, 3.26, 1.11], "Al49": [0.91, 7.22, 1.64], "Al50": [5.06, 4.71, 4.13], "Al51": [3.23, 1.11, 2.06], "Al52": [6.83, 8.67, 0.51], "Al53": [8.11, 7.39, 8.66], "Al54": [8.48, 0.32, 1.46], "N55": [9.85, 3.17, 10.23], "N56": [0.58, 10.27, 6.71], "N57": [6.72, 3.4, 0.99], "N58": [0.59, 3.99, 2.74], "N59": [9.0, 1.91, 2.27], "N60": [4.45, 5.41, 0.15], "N61": [7.79, 5.81, 9.69], "N62": [6.46, 10.6, 1.27], "N63": [7.19, 8.9, 9.14], "N64": [4.9, 6.19, 5.27], "N65": [6.61, 1.32, 9.07], "N66": [4.46, 1.24, 3.45], "N67": [10.4, 7.02, 3.04], "N68": [0.54, 9.0, 1.15], "N69": [2.75, 3.11, 5.08], "N70": [5.2, 2.13, 6.54], "N71": [2.11, 7.81, 9.44], "N72": [4.82, 8.82, 3.64], "N73": [5.82, 8.92, 6.45], "N74": [8.43, 8.01, 1.15], "N75": [1.66, 8.97, 3.89], "N76": [5.11, 8.23, 0.43], "N77": [7.69, 7.96, 4.39], "N78": [6.9, 0.4, 4.43], "N79": [9.37, 5.09, 5.05], "N80": [5.91, 5.89, 2.78], "N81": [3.18, 10.01, 1.32], "N82": [4.1, 2.0, 0.57], "N83": [2.02, 3.67, 10.25], "N84": [10.42, 1.91, 7.93], "N85": [4.74, 7.16, 8.19], "N86": [9.12, 0.07, 10.19], "N87": [3.3, 0.11, 5.81], "N88": [2.81, 7.11, 1.82], "N89": [0.28, 5.02, 7.99], "N90": [6.64, 3.56, 4.31], "N91": [1.51, 1.14, 3.07], "N92": [8.14, 3.51, 7.27], "N93": [2.87, 8.1, 6.28], "N94": [10.35, 7.49, 5.97], "N95": [7.57, 6.6, 7.03], "N96": [9.39, 10.05, 2.99], "N97": [3.17, 4.89, 7.42], "N98": [8.66, 4.9, 2.04], "N99": [3.66, 4.38, 2.74], "N100": [1.35, 0.59, 9.76], "N101": [5.85, 4.27, 8.54], "N102": [9.58, 2.03, 4.94], "N103": [4.12, 9.98, 8.68], "N104": [2.76, 2.12, 7.95], "N105": [9.89, 8.01, 8.79], "N106": [0.11, 6.04, 0.43], "N107": [8.57, 10.18, 6.89], "N108": [1.65, 5.79, 4.98], "H109": [0.75, 3.88, 6.63]}}, "gap_in_hse06_ev": 3.42, "gap_in_r2scan_ev": 2.65, "levels": [{"charges": "+1/0", "above_valence_edge_in_hse06_ev": 2.5, "below_conduction_edge_in_hse06_ev": 0.92, "above_valence_edge_in_r2scan_ev": 1.84, "notes_on_hse06": ["Here a carrier lies mainly on the film's atoms beyond the defect's first neighbours at charge 0, in a trap that the film has anyway or that the defect made."]}, {"charges": "0/−1", "above_valence_edge_in_hse06_ev": 2.85, "below_conduction_edge_in_hse06_ev": 0.58, "above_valence_edge_in_r2scan_ev": 2.2, "notes_on_hse06": ["Here a carrier lies mainly on the film's atoms beyond the defect's first neighbours at charge 0, in a trap that the film has anyway or that the defect made."]}], "states_in_hse06": [{"charge": "+1", "unpaired_electrons": 0, "carriers": "on or beside the defect", "lowest_of_the_charges_tried_at_fermi_levels": "below 2.50 eV", "formation_energy_in_hse06_ev": -2.39, "formation_energy_in_r2scan_ev": -1.72, "correction_included_in_hse06_ev": 0.21, "bonds_of_the_added_H": "N at 1.02 Å", "unpaired_electrons_tried_in_either_method": [0], "starts": {"HSE06": 1, "r²SCAN": 14}, "largest_force_ev_per_angstrom": 0.01, "relaxed_positions_of_atoms_that_moved_over_0.15_angstrom": {"N69": [2.49, 3.01, 5.16], "H109": [1.59, 2.95, 5.64]}}, {"charge": "0", "unpaired_electrons": 1, "carriers": "some trapped elsewhere in the film", "lowest_of_the_charges_tried_at_fermi_levels": "above 2.50 eV and below 2.85 eV", "formation_energy_in_hse06_ev": 0.11, "formation_energy_in_r2scan_ev": 0.12, "bonds_of_the_added_H": "N at 1.02 Å", "atoms_with_most_spin": [{"atom": "Al50", "spin": 0.32, "from_the_added_atom_angstrom": 4.4, "bonds": "N at 1.89, N at 1.98, N at 2.01, N at 2.24 Å"}, {"atom": "Al42", "spin": 0.2, "from_the_added_atom_angstrom": 2.4, "bonds": "N at 1.90, N at 1.92, N at 1.92, N at 2.03 Å"}], "other_minima": [{"uncorrected_energy_over_this_in_hse06_ev": 2.03, "unpaired_electrons": 1}], "unpaired_electrons_tried_in_either_method": [1], "starts": {"HSE06": 2, "r²SCAN": 25}, "largest_force_ev_per_angstrom": 0.008, "relaxed_positions_of_atoms_that_moved_over_0.15_angstrom": {"Al50": [5.13, 4.72, 4.32], "N64": [4.95, 6.33, 5.29], "N69": [2.34, 2.94, 5.16], "H109": [1.45, 2.8, 5.65]}}, {"charge": "−1", "unpaired_electrons": 0, "lowest_of_the_charges_tried_at_fermi_levels": "above 2.85 eV", "formation_energy_in_hse06_ev": 2.96, "formation_energy_in_r2scan_ev": 2.33, "correction_included_in_hse06_ev": 0.13, "bonds_of_the_added_H": "Al at 1.81, Al at 1.97 Å", "unpaired_electrons_tried_in_either_method": [0], "starts": {"HSE06": 1, "r²SCAN": 14}, "largest_force_ev_per_angstrom": 0.025, "relaxed_positions_of_atoms_that_moved_over_0.15_angstrom": {"Al1": [0.27, 5.32, 6.17], "Al17": [3.04, 1.49, 4.48], "Al32": [1.71, 4.01, 8.17], "Al50": [4.88, 4.52, 4.16], "N69": [3.32, 3.31, 4.91], "N89": [0.17, 5.12, 8.09], "N99": [3.58, 4.35, 2.58], "H109": [1.01, 3.68, 6.37]}}]}